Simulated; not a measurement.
{"pair": "Ni–Tl", "atomic_numbers": [28, 81], "series": ["Short-range repulsion between Ni and another atom", "Short-range repulsion between Tl and another atom"], "about": "The energy of two neutral atoms as they're pushed together, over that of the separate atoms in the same method. It sets how an ion scatters and slows in plasma etching, sputtering and implantation. Each value is that of the lowest electronic state found with the nuclei at rest. A real collision can be too fast to stay in that state, and can eject electrons, and in a solid the neighbours change the last few eV.", "method": "All-electron calculations in PySCF, spin-unrestricted, with scalar relativity (spin-free X2C), Gaussian nuclei, density fitting and no spin–orbit coupling. The basis is Dyall's uncontracted all-electron triple-zeta one, to which we added even-tempered diffuse functions, and d and f functions in its gaps. It has no counterpoise correction. Of the functionals, r²SCAN is the main one, and only ωB97M-V has a term for dispersion.", "search": "At each distance r²SCAN searched the spins and the numbers of filled σ, π, δ and φ orbitals, in the like double-zeta basis, with real orbitals and the symmetry C2v. It moved one electron at a time, tried the neighbouring distances' configurations and orbitals, and tried opposite spins on the two atoms. The other methods ranked up to twelve of its configurations within 2 eV of its lowest, in that basis. Its own lowest few and each of theirs were then run in the triple-zeta basis, where each method gives its lowest. They all start from r²SCAN's orbitals, so they can miss a state that it puts higher or lacks, as where Hartree–Fock would part the two spins further, or slide into another of the same symmetry. No solution's stability was tested, so one may be a saddle point, and too high. For each free atom, up to eight within 2 eV were run in every method. A d-block atom was also run from every high-spin filling of its s and d orbitals, and of their hybrids. Under about 100 eV, Hartree–Fock then made a like search of its own for the pair, and gives the lower of its two results. MP2 and CCSD(T) weren't run on that search's states.", "correlated_methods": "CCSD(T) is unrestricted MP2 in the triple-zeta basis, plus the difference between CCSD(T) and MP2 in the double-zeta one, without its highest empty orbitals. For the pair it's the lowest over the configurations that are lowest in r²SCAN, ωB97M-V or MP2. A run with an amplitude over 0.6 has broken down, and isn't counted, for the pair or for an atom. CCSD(T) also needs the same Hartree–Fock determinant in both bases. So under 100 eV it isn't given where a jump in the difference between their MP2 correlation energies suggests otherwise, as at about 0.2% of points. MP2 and CCSD(T) correlate the outer 23 of the 109 electrons, and are given only at distances where a gap still lies between those and the rest. In MP2 tests of four heavy pairs that freeze shallow shells, that raised the repulsion by up to 4% at 20 to 110 eV, and by up to 16% at a few eV.", "formulas": "ZBL, Kr–C and Molière aren't calculations of this pair. They're the general screened Coulomb formulas that simulators of sputtering and implantation use, with the last two on Firsov's screening length, as in SDTrimSP's manual (Mutzke et al., report IPP 2019-02).", "numerical_checks": "A sample of 89 pairs was searched again, about twice as widely. Atoms with open d shells are the hardest to search, and there is one such atom in 39 of those pairs, and two in 14. Of the sample's 1845 distances, the second search was over 0.05 eV lower at 5 (at worst by 0.08 eV, for Mg–La at 2.2 Å, or 4% of its energy of 2.11 eV), and the first at 4 (at worst by 0.12 eV, for Br–Zr at 2 Å, or 7.1% of its energy of -1.67 eV). At 24 test geometries of 12 pairs, a much finer grid, exact integrals on the same density, and dropping fewer nearly dependent functions each moved r²SCAN's repulsion by at most 0.004 eV, and at most 0.7%.", "lab_check": "This sort of pair hasn't been checked against measurements, which we have only for pairs of noble gases. Pairs of noble gases missed our check against 26 curves of 14 pairs, which were fitted to the scattering of fast beams between 1954 and 1974, and mostly come from one review (Leonas, Sov. Phys. Usp. 15, 266 (1973)). At the middles of those curves, from 0.4 to 78 eV, r²SCAN's closest approach is off by a mean 5.4% (the mark was 5%, the signed mean is +3.7% and the worst 13%), CCSD(T)'s by 5.4% and the ZBL formula's by 9.7%. In its changes between pairs, of a mean 0.61 Å, r²SCAN is off by 21% (the mark was a third), with the right sign in 219 of the 222 over 0.1 Å.", "doubts": ["All the methods lack spin–orbit coupling, which is strong in Tl. In rough tests of six pairs with W, Pt, Pb or Bi (smeared r²SCAN without spin, in the double-zeta basis), it raised the repulsion by 8 to 48% at 2 to 5 eV, and moved it by up to 5% near 35 eV, and by at most 0.6% over 200 eV. So the last few eV are probably too low, and the free atom's spin needn't be the real one's.", "Some of these results are doubtful; see the notes after them."], "free_atoms_in_r²SCAN": {"Ni": {"spin": 2, "highest_filled_level_eV": -5.01}, "Tl": {"spin": 1, "highest_filled_level_eV": -2.89}}, "energies_eV": [{"distance_Å": 0.35, "r²SCAN": 7992.8, "LDA": 7974.5, "PBE0": 7987.3, "ωB97M-V": 7991.8, "Hartree–Fock": 7995.1, "ZBL": 8752.0, "Kr–C": 7935.0, "Molière": 8986.9}, {"distance_Å": 0.4, "r²SCAN": 5457.4, "LDA": 5442.8, "PBE0": 5453.4, "ωB97M-V": 5457.2, "Hartree–Fock": 5459.5, "ZBL": 6038.7, "Kr–C": 5428.7, "Molière": 6430.4}, {"distance_Å": 0.45, "r²SCAN": 3856.1, "LDA": 3843.6, "PBE0": 3852.9, "ωB97M-V": 3856.1, "Hartree–Fock": 3859.2, "ZBL": 4284.1, "Kr–C": 3814.0, "Molière": 4699.4}, {"distance_Å": 0.5, "r²SCAN": 2780.3, "LDA": 2769.5, "PBE0": 2778.0, "ωB97M-V": 2780.7, "Hartree–Fock": 2784.7, "ZBL": 3108.7, "Kr–C": 2739.0, "Molière": 3488.2}, {"distance_Å": 0.6, "r²SCAN": 1472.1, "LDA": 1464.6, "PBE0": 1470.6, "ωB97M-V": 1472.8, "Hartree–Fock": 1475.4, "ZBL": 1725.1, "Kr–C": 1488.7, "Molière": 1986.3}, {"distance_Å": 0.7, "r²SCAN": 815.1, "LDA": 809.6, "PBE0": 814.3, "ωB97M-V": 815.9, "Hartree–Fock": 818.4, "ZBL": 1009.0, "Kr–C": 853.3, "Molière": 1166.3}, {"distance_Å": 0.8, "r²SCAN": 478.9, "LDA": 474.5, "PBE0": 478.5, "ωB97M-V": 479.7, "Hartree–Fock": 482.9, "MP2": 479.2, "CCSD(T)": 479.8, "ZBL": 613.8, "Kr–C": 508.2, "Molière": 699.6}, {"distance_Å": 0.9, "r²SCAN": 294.0, "LDA": 290.4, "PBE0": 294.0, "ωB97M-V": 295.1, "Hartree–Fock": 298.8, "MP2": 294.3, "CCSD(T)": 295.3, "ZBL": 385.1, "Kr–C": 311.2, "Molière": 426.5}, {"distance_Å": 1.0, "r²SCAN": 185.4, "LDA": 182.3, "PBE0": 185.6, "ωB97M-V": 186.5, "Hartree–Fock": 190.6, "MP2": 185.7, "CCSD(T)": 186.8, "ZBL": 248.0, "Kr–C": 194.6, "Molière": 263.2}, {"distance_Å": 1.1, "r²SCAN": 118.5, "LDA": 115.8, "PBE0": 118.9, "ωB97M-V": 119.7, "Hartree–Fock": 124.1, "MP2": 118.8, "CCSD(T)": 119.9, "ZBL": 163.3, "Kr–C": 123.5, "Molière": 164.1}, {"distance_Å": 1.2, "r²SCAN": 75.77, "LDA": 73.06, "PBE0": 76.42, "ωB97M-V": 77.02, "Hartree–Fock": 81.82, "MP2": 75.47, "CCSD(T)": 76.94, "ZBL": 109.7, "Kr–C": 79.33, "Molière": 103.2}, {"distance_Å": 1.3, "r²SCAN": 48.1, "LDA": 45.69, "PBE0": 48.78, "ωB97M-V": 49.29, "Hartree–Fock": 54.08, "MP2": 47.16, "CCSD(T)": 49.05, "ZBL": 75.1, "Kr–C": 51.43, "Molière": 65.32}, {"distance_Å": 1.4, "r²SCAN": 30.35, "LDA": 28.03, "PBE0": 31.11, "ωB97M-V": 31.52, "Hartree–Fock": 36.06, "MP2": 29.06, "CCSD(T)": 31.18, "ZBL": 52.26, "Kr–C": 33.58, "Molière": 41.6}, {"distance_Å": 1.5, "r²SCAN": 18.61, "LDA": 16.47, "PBE0": 19.4, "ωB97M-V": 19.89, "Hartree–Fock": 24.2, "MP2": 19.68, "CCSD(T)": 19.62, "ZBL": 36.93, "Kr–C": 22.07, "Molière": 26.63}, {"distance_Å": 1.6, "r²SCAN": 11.08, "LDA": 9.068, "PBE0": 11.86, "ωB97M-V": 12.29, "Hartree–Fock": 16.39, "MP2": 9.131, "CCSD(T)": 11.71, "ZBL": 26.46, "Kr–C": 14.57, "Molière": 17.12}, {"distance_Å": 1.8, "r²SCAN": 3.183, "LDA": 1.372, "PBE0": 3.909, "ωB97M-V": 4.235, "Hartree–Fock": 7.77, "MP2": 1.098, "CCSD(T)": 3.705, "ZBL": 14.07, "Kr–C": 6.432, "Molière": 7.159}, {"distance_Å": 2.0, "r²SCAN": 0.015, "LDA": -1.579, "PBE0": 0.314, "ωB97M-V": 0.551, "Hartree–Fock": 3.965, "MP2": -1.986, "CCSD(T)": 0.329, "ZBL": 7.782, "Kr–C": 2.876, "Molière": 3.031}, {"distance_Å": 2.2, "r²SCAN": -1.515, "LDA": -2.574, "PBE0": -1.269, "ωB97M-V": -1.072, "Hartree–Fock": 1.912, "MP2": -1.436, "CCSD(T)": -1.218, "ZBL": 4.435, "Kr–C": 1.3, "Molière": 1.296}], "closest_approach": {"about": "The turning point of a head-on collision with that energy in the centre-of-mass frame, by interpolating each method's energies.", "values": [{"energy_eV": 1, "distance_Å": {"r²SCAN": 1.92, "LDA": 1.817, "PBE0": 1.947, "ωB97M-V": 1.965, "MP2": 1.804, "CCSD(T)": 1.946, "ZBL": 2.767, "Kr–C": 2.266, "Molière": 2.261}, "formulas'_errors_in_%_of_r²SCAN's_distance": {"ZBL": 44.2, "Kr–C": 18.1, "Molière": 17.8}, "of_the_methods_but_Hartree–Fock": {"spread_in_%_of_r²SCAN's_distance": 8.4, "against_ZBL": "all stop the atoms closer together"}}, {"energy_eV": 3, "distance_Å": {"r²SCAN": 1.808, "LDA": 1.738, "PBE0": 1.837, "ωB97M-V": 1.851, "Hartree–Fock": 2.078, "MP2": 1.731, "CCSD(T)": 1.83, "ZBL": 2.344, "Kr–C": 1.989, "Molière": 2.002}, "formulas'_errors_in_%_of_r²SCAN's_distance": {"ZBL": 29.7, "Kr–C": 10.0, "Molière": 10.8}, "of_the_methods_but_Hartree–Fock": {"spread_in_%_of_r²SCAN's_distance": 6.7, "against_ZBL": "all stop the atoms closer together"}}, {"energy_eV": 10, "distance_Å": {"r²SCAN": 1.619, "LDA": 1.585, "PBE0": 1.634, "ωB97M-V": 1.642, "Hartree–Fock": 1.73, "MP2": 1.589, "CCSD(T)": 1.63, "ZBL": 1.914, "Kr–C": 1.692, "Molière": 1.723}, "formulas'_errors_in_%_of_r²SCAN's_distance": {"ZBL": 18.2, "Kr–C": 4.5, "Molière": 6.4}, "of_the_methods_but_Hartree–Fock": {"spread_in_%_of_r²SCAN's_distance": 3.5, "against_ZBL": "all stop the atoms closer together"}}, {"energy_eV": 30, "distance_Å": {"r²SCAN": 1.402, "LDA": 1.387, "PBE0": 1.408, "ωB97M-V": 1.411, "Hartree–Fock": 1.446, "MP2": 1.393, "CCSD(T)": 1.408, "ZBL": 1.562, "Kr–C": 1.427, "Molière": 1.473}, "formulas'_errors_in_%_of_r²SCAN's_distance": {"ZBL": 11.4, "Kr–C": 1.7, "Molière": 5.0}, "of_the_methods_but_Hartree–Fock": {"spread_in_%_of_r²SCAN's_distance": 1.7, "against_ZBL": "all stop the atoms closer together"}}, {"energy_eV": 100, "distance_Å": {"r²SCAN": 1.138, "LDA": 1.132, "PBE0": 1.139, "ωB97M-V": 1.141, "Hartree–Fock": 1.152, "MP2": 1.138, "CCSD(T)": 1.141, "ZBL": 1.224, "Kr–C": 1.147, "Molière": 1.207}, "formulas'_errors_in_%_of_r²SCAN's_distance": {"ZBL": 7.6, "Kr–C": 0.8, "Molière": 6.0}, "of_the_methods_but_Hartree–Fock": {"spread_in_%_of_r²SCAN's_distance": 0.8, "against_ZBL": "all stop the atoms closer together"}}, {"energy_eV": 300, "distance_Å": {"r²SCAN": 0.896, "LDA": 0.893, "PBE0": 0.896, "ωB97M-V": 0.896, "Hartree–Fock": 0.899, "MP2": 0.896, "CCSD(T)": 0.897, "ZBL": 0.956, "Kr–C": 0.908, "Molière": 0.973}, "formulas'_errors_in_%_of_r²SCAN's_distance": {"ZBL": 6.7, "Kr–C": 1.3, "Molière": 8.6}, "of_the_methods_but_Hartree–Fock": {"spread_in_%_of_r²SCAN's_distance": 0.4, "against_ZBL": "all stop the atoms closer together"}}, {"energy_eV": 1000, "distance_Å": {"r²SCAN": 0.664, "LDA": 0.663, "PBE0": 0.664, "ωB97M-V": 0.664, "Hartree–Fock": 0.665, "ZBL": 0.702, "Kr–C": 0.671, "Molière": 0.73}, "formulas'_errors_in_%_of_r²SCAN's_distance": {"ZBL": 5.6, "Kr–C": 1.0, "Molière": 9.8}, "of_the_methods_but_Hartree–Fock": {"spread_in_%_of_r²SCAN's_distance": 0.2, "against_ZBL": "all stop the atoms closer together"}}, {"energy_eV": 3000, "distance_Å": {"r²SCAN": 0.4883, "LDA": 0.4877, "PBE0": 0.4882, "ωB97M-V": 0.4883, "Hartree–Fock": 0.4885, "ZBL": 0.506, "Kr–C": 0.486, "Molière": 0.526}, "formulas'_errors_in_%_of_r²SCAN's_distance": {"ZBL": 3.6, "Kr–C": -0.5, "Molière": 7.7}, "of_the_methods_but_Hartree–Fock": {"spread_in_%_of_r²SCAN's_distance": 0.1, "against_ZBL": "all stop the atoms closer together"}}]}, "momentum_transfer_cross_section": {"about": "The classical scattering integral of 1 − cos θ over the impact area, at that energy in the centre-of-mass frame, by our own quadrature. A calculated curve counts only where it's positive, so the pair's attraction is left out. The nuclear stopping is the energy that the moving atom loses to one at rest, integrated over the impact area, and so is that area times half its loss in a head-on collision. It's for the elements' mean masses, and leaves out electronic stopping.", "values": [{"energy_eV": 100, "area_Å²": {"r²SCAN": 4.67, "LDA": 4.62, "PBE0": 4.68, "ωB97M-V": 4.7, "MP2": 4.68, "CCSD(T)": 4.7, "ZBL": 5.44, "Kr–C": 4.72, "Molière": 5.15}, "formulas'_errors_in_%_of_r²SCAN's_area": {"ZBL": 16.5, "Kr–C": 1.1, "Molière": 10.3}, "nuclear_stopping": {"Ni on Tl": {"energy_in_the_laboratory_eV": 129, "eV_Å²": {"r²SCAN": 208.0, "ZBL": 243.0}}, "Tl on Ni": {"energy_in_the_laboratory_eV": 448, "eV_Å²": {"r²SCAN": 726.0, "ZBL": 845.0}}}}, {"energy_eV": 300, "area_Å²": {"r²SCAN": 2.99, "LDA": 2.97, "PBE0": 2.99, "ωB97M-V": 2.99, "MP2": 3.0, "CCSD(T)": 3.0, "ZBL": 3.39, "Kr–C": 3.04, "Molière": 3.44}, "formulas'_errors_in_%_of_r²SCAN's_area": {"ZBL": 13.3, "Kr–C": 1.6, "Molière": 15.0}, "nuclear_stopping": {"Ni on Tl": {"energy_in_the_laboratory_eV": 386, "eV_Å²": {"r²SCAN": 400.0, "ZBL": 453.0}}, "Tl on Ni": {"energy_in_the_laboratory_eV": 1345, "eV_Å²": {"r²SCAN": 1390.0, "ZBL": 1580.0}}}}, {"energy_eV": 1000, "area_Å²": {"r²SCAN": 1.68, "LDA": 1.67, "PBE0": 1.67, "ωB97M-V": 1.68, "ZBL": 1.89, "Kr–C": 1.72, "Molière": 2.02}, "formulas'_errors_in_%_of_r²SCAN's_area": {"ZBL": 12.5, "Kr–C": 2.5, "Molière": 20.4}, "nuclear_stopping": {"Ni on Tl": {"energy_in_the_laboratory_eV": 1287, "eV_Å²": {"r²SCAN": 748.0, "ZBL": 841.0}}, "Tl on Ni": {"energy_in_the_laboratory_eV": 4482, "eV_Å²": {"r²SCAN": 2600.0, "ZBL": 2930.0}}}}, {"energy_eV": 3000, "area_Å²": {"r²SCAN": 0.935, "LDA": 0.933, "PBE0": 0.935, "ωB97M-V": 0.935, "ZBL": 1.02, "Kr–C": 0.937, "Molière": 1.11}, "formulas'_errors_in_%_of_r²SCAN's_area": {"ZBL": 8.9, "Kr–C": 0.2, "Molière": 18.7}, "nuclear_stopping": {"Ni on Tl": {"energy_in_the_laboratory_eV": 3862, "eV_Å²": {"r²SCAN": 1250.0, "ZBL": 1360.0}}, "Tl on Ni": {"energy_in_the_laboratory_eV": 13446, "eV_Å²": {"r²SCAN": 4360.0, "ZBL": 4750.0}}}}]}, "electronic_states": {"about": "In r²SCAN. The screening is the energy as a share of the bare nuclei's repulsion. The spin is the excess of electrons with one spin over those with the other, or 2S. Where S² is well over S(S + 1), the determinant mixes several spin states, and its spin needn't be the true ground state's. Other methods' spins are given where their lowest configuration's differs. A dipole is positive if the second atom's end is. The next configuration's energy is over the lowest's, and is given only where one that was run lies within 1 eV. It has to differ in its numbers of σ, π, δ or φ electrons, or of doubly filled orbitals.", "values": [{"distance_Å": 0.35, "screening": 0.0857, "electrons": "39 σ, 46 π, 20 δ, 4 φ", "spin": 3, "S²": 3.76, "highest_filled_level_eV": -3.63, "dipole_D": -2.44, "starts_tried": 14}, {"distance_Å": 0.4, "screening": 0.0668, "electrons": "39 σ, 46 π, 20 δ, 4 φ", "spin": 3, "S²": 3.75, "highest_filled_level_eV": -3.56, "dipole_D": -2.97, "next_configuration_eV": 0.62, "starts_tried": 15}, {"distance_Å": 0.45, "screening": 0.0531, "electrons": "40 σ, 45 π, 20 δ, 4 φ", "spin": 1, "S²": 0.76, "highest_filled_level_eV": -3.65, "dipole_D": -0.94, "next_configuration_eV": 0.37, "starts_tried": 15}, {"distance_Å": 0.5, "screening": 0.0426, "electrons": "40 σ, 45 π, 20 δ, 4 φ", "spin": 1, "S²": 0.76, "highest_filled_level_eV": -3.36, "dipole_D": -1.03, "starts_tried": 7}, {"distance_Å": 0.6, "screening": 0.027, "electrons": "40 σ, 45 π, 20 δ, 4 φ", "spin": 1, "S²": 0.76, "highest_filled_level_eV": -3.55, "dipole_D": -0.07, "starts_tried": 9}, {"distance_Å": 0.7, "screening": 0.0175, "electrons": "40 σ, 45 π, 20 δ, 4 φ", "spin": 1, "S²": 0.76, "highest_filled_level_eV": -4.34, "dipole_D": 0.93, "starts_tried": 9}, {"distance_Å": 0.8, "screening": 0.0117, "electrons": "40 σ, 45 π, 20 δ, 4 φ", "spin": 1, "S²": 0.76, "highest_filled_level_eV": -5.18, "dipole_D": 1.94, "spin_in_other_methods": {"Hartree–Fock": 3}, "next_configuration_eV": 0.13, "starts_tried": 9}, {"distance_Å": 0.9, "screening": 0.0081, "electrons": "39 σ, 46 π, 20 δ, 4 φ", "spin": 3, "S²": 3.76, "highest_filled_level_eV": -5.48, "dipole_D": -0.2, "next_configuration_eV": 0.85, "starts_tried": 11}, {"distance_Å": 1.0, "screening": 0.00568, "electrons": "39 σ, 46 π, 20 δ, 4 φ", "spin": 3, "S²": 3.76, "highest_filled_level_eV": -5.64, "dipole_D": -0.01, "starts_tried": 12}, {"distance_Å": 1.1, "screening": 0.00399, "electrons": "39 σ, 46 π, 20 δ, 4 φ", "spin": 3, "S²": 3.77, "highest_filled_level_eV": -5.35, "dipole_D": -0.5, "next_configuration_eV": 0.52, "starts_tried": 14}, {"distance_Å": 1.2, "screening": 0.00278, "electrons": "40 σ, 45 π, 20 δ, 4 φ", "spin": 1, "S²": 0.76, "highest_filled_level_eV": -4.32, "dipole_D": 0.33, "spin_in_other_methods": {"Hartree–Fock": 3}, "next_configuration_eV": 0.38, "starts_tried": 14}, {"distance_Å": 1.3, "screening": 0.00191, "electrons": "40 σ, 45 π, 20 δ, 4 φ", "spin": 1, "S²": 0.79, "highest_filled_level_eV": -3.81, "dipole_D": -0.28, "spin_in_other_methods": {"Hartree–Fock": 3}, "next_configuration_eV": 0.58, "starts_tried": 14}, {"distance_Å": 1.4, "screening": 0.0013, "electrons": "41 σ, 44 π, 20 δ, 4 φ", "spin": 1, "S²": 0.76, "highest_filled_level_eV": -3.6, "dipole_D": 1.01, "spin_in_other_methods": {"Hartree–Fock": 3}, "next_configuration_eV": 0.08, "starts_tried": 18}, {"distance_Å": 1.5, "screening": 0.000855, "electrons": "41 σ, 44 π, 20 δ, 4 φ", "spin": 1, "S²": 0.76, "highest_filled_level_eV": -3.83, "dipole_D": 0.9, "spin_in_other_methods": {"Hartree–Fock": 3}, "next_configuration_eV": 0.55, "starts_tried": 15}, {"distance_Å": 1.6, "screening": 0.000543, "electrons": "41 σ, 44 π, 20 δ, 4 φ", "spin": 1, "S²": 0.76, "highest_filled_level_eV": -4.02, "dipole_D": 0.76, "spin_in_other_methods": {"Hartree–Fock": 3}, "next_configuration_eV": 0.89, "starts_tried": 14}, {"distance_Å": 1.8, "screening": 0.000175, "electrons": "41 σ, 44 π, 20 δ, 4 φ", "spin": 1, "S²": 0.76, "highest_filled_level_eV": -3.99, "dipole_D": 0.43, "spin_in_other_methods": {"Hartree–Fock": 3}, "next_configuration_eV": 0.64, "starts_tried": 15}, {"distance_Å": 2.0, "screening": 9.03e-07, "electrons": "42 σ, 44 π, 19 δ, 4 φ", "spin": 1, "S²": 0.77, "highest_filled_level_eV": -4.36, "dipole_D": 0.51, "spin_in_other_methods": {"Hartree–Fock": 3}, "next_configuration_eV": 0.08, "starts_tried": 20}, {"distance_Å": 2.2, "screening": -0.000102, "electrons": "42 σ, 44 π, 19 δ, 4 φ", "spin": 1, "S²": 0.78, "highest_filled_level_eV": -4.47, "dipole_D": 0.74, "spin_in_other_methods": {"Hartree–Fock": 3}, "next_configuration_eV": 0.39, "starts_tried": 24}]}, "convergence_with_the_basis": [{"distance_Å": 0.5, "r²SCAN_eV": {"double_zeta": 2828.5, "triple_zeta": 2780.3, "quadruple_zeta": 2776.2}, "triple_over_quadruple_in_%": 0.1}, {"distance_Å": 0.9, "r²SCAN_eV": {"double_zeta": 299.7, "triple_zeta": 294.0, "quadruple_zeta": 293.0}, "triple_over_quadruple_in_%": 0.3}, {"distance_Å": 1.4, "r²SCAN_eV": {"double_zeta": 30.84, "triple_zeta": 30.35, "quadruple_zeta": 30.29}, "triple_over_quadruple_in_%": 0.2}, {"distance_Å": 1.8, "r²SCAN_eV": {"double_zeta": 3.28, "triple_zeta": 3.183, "quadruple_zeta": 3.169}, "triple_over_quadruple_in_%": 0.4}], "against_VASP": {"about": "How close VASP's PAW files can come. These are other runs than those above: r²SCAN without spin and with Fermi smearing of 0.3 eV, for the pair and its atoms, so that both codes treat spin and occupations alike. The values are free energies. VASP had its PBE-made files, a cubic box of 11 Å and the stated cutoff. Its error is against PySCF with all electrons, and includes those of its frozen cores, its overlapping spheres, its cutoff and its box, and that of PySCF's basis. The box's reached 3.5% in tests with Cs, at 3 eV. VASP's error is given as a percentage only where the all-electron repulsion is over 3 eV. A null is a run that didn't converge or finish, as VASP's may not where its spheres overlap far.", "values": [{"distance_Å": 1.0, "all_electrons_eV": 185.6, "VASP_eV": {"Ni and Tl at 400 eV": -17.09, "Ni_pv and Tl_d at 400 eV": 106.3, "Ni_sv_GW and Tl_sv_GW at 900 eV": 220.1}, "error_in_%": {"Ni and Tl at 400 eV": -109.2, "Ni_pv and Tl_d at 400 eV": -42.7, "Ni_sv_GW and Tl_sv_GW at 900 eV": 18.5}}, {"distance_Å": 1.1, "all_electrons_eV": 118.6, "VASP_eV": {"Ni and Tl at 400 eV": -18.79, "Ni_pv and Tl_d at 400 eV": 69.81, "Ni_sv_GW and Tl_sv_GW at 900 eV": 129.9}, "error_in_%": {"Ni and Tl at 400 eV": -115.8, "Ni_pv and Tl_d at 400 eV": -41.1, "Ni_sv_GW and Tl_sv_GW at 900 eV": 9.5}}, {"distance_Å": 1.2, "all_electrons_eV": 75.51, "VASP_eV": {"Ni and Tl at 400 eV": -16.09, "Ni_pv and Tl_d at 400 eV": 48.91, "Ni_sv_GW and Tl_sv_GW at 900 eV": 78.73}, "error_in_%": {"Ni and Tl at 400 eV": -121.3, "Ni_pv and Tl_d at 400 eV": -35.2, "Ni_sv_GW and Tl_sv_GW at 900 eV": 4.3}}, {"distance_Å": 1.3, "all_electrons_eV": 47.81, "VASP_eV": {"Ni and Tl at 400 eV": -11.57, "Ni_pv and Tl_d at 400 eV": 35.41, "Ni_sv_GW and Tl_sv_GW at 900 eV": 48.68}, "error_in_%": {"Ni and Tl at 400 eV": -124.2, "Ni_pv and Tl_d at 400 eV": -25.9, "Ni_sv_GW and Tl_sv_GW at 900 eV": 1.8}}, {"distance_Å": 1.4, "all_electrons_eV": 30.0, "VASP_eV": {"Ni and Tl at 400 eV": -7.046, "Ni_pv and Tl_d at 400 eV": 25.4, "Ni_sv_GW and Tl_sv_GW at 900 eV": 30.29}, "error_in_%": {"Ni and Tl at 400 eV": -123.5, "Ni_pv and Tl_d at 400 eV": -15.3, "Ni_sv_GW and Tl_sv_GW at 900 eV": 0.9}}, {"distance_Å": 1.5, "all_electrons_eV": 18.48, "VASP_eV": {"Ni and Tl at 400 eV": -3.545, "Ni_pv and Tl_d at 400 eV": 17.43, "Ni_sv_GW and Tl_sv_GW at 900 eV": 18.65}, "error_in_%": {"Ni and Tl at 400 eV": -119.2, "Ni_pv and Tl_d at 400 eV": -5.7, "Ni_sv_GW and Tl_sv_GW at 900 eV": 0.9}}, {"distance_Å": 1.6, "all_electrons_eV": 10.99, "VASP_eV": {"Ni and Tl at 400 eV": -1.403, "Ni_pv and Tl_d at 400 eV": 11.16, "Ni_sv_GW and Tl_sv_GW at 900 eV": 11.13}, "error_in_%": {"Ni and Tl at 400 eV": -112.8, "Ni_pv and Tl_d at 400 eV": 1.5, "Ni_sv_GW and Tl_sv_GW at 900 eV": 1.3}}, {"distance_Å": 1.8, "all_electrons_eV": 2.978, "VASP_eV": {"Ni and Tl at 400 eV": -0.291, "Ni_pv and Tl_d at 400 eV": 3.22, "Ni_sv_GW and Tl_sv_GW at 900 eV": 3.048}}, {"distance_Å": 2.0, "all_electrons_eV": -0.326, "VASP_eV": {"Ni and Tl at 400 eV": -0.997, "Ni_pv and Tl_d at 400 eV": -0.251, "Ni_sv_GW and Tl_sv_GW at 900 eV": -0.293}}, {"distance_Å": 2.2, "all_electrons_eV": -1.599, "VASP_eV": {"Ni and Tl at 400 eV": -1.733, "Ni_pv and Tl_d at 400 eV": -1.569, "Ni_sv_GW and Tl_sv_GW at 900 eV": -1.578}}, {"distance_Å": 2.4, "all_electrons_eV": -2.004, "VASP_eV": {"Ni and Tl at 400 eV": -2.033, "Ni_pv and Tl_d at 400 eV": -1.989, "Ni_sv_GW and Tl_sv_GW at 900 eV": -1.99}}]}, "notes_on_the_results": {"doubts": ["The free Ni atom was run several times, for different pairs, and ended in determinants within 0.001 eV of each other, which differ in how its open shell is filled. Their highest filled levels run from -5.02 to -4.99 eV, so that level is unsure by 0.6%.", "At 1.5 Å a coupled-cluster amplitude is over 0.25, so one determinant describes the pair poorly, and MP2 and CCSD(T) are less sure there.", "At 1.6, 1.8, 2 Å MP2 is over 1.5 eV and over 10% from CCSD(T), so its second order isn't enough there."]}, "run_times": ["a free atom's levels in PySCF, in r²SCAN and then Hartree–Fock, to choose its frozen core, 2 runs (1 atoms): 9 to 14 s each on 16 vCPUs (AMD EPYC).", "all-electron runs of a free atom in PySCF: a search of its configurations in r²SCAN, and then LDA, PBE0, ωB97M-V, Hartree–Fock, MP2 and CCSD(T), 2 runs (1 atoms): 54 to 80 s each on 16 vCPUs (AMD EPYC).", "all-electron runs of the pair at each distance in PySCF: a search of its configurations in r²SCAN, and then LDA, PBE0, ωB97M-V, Hartree–Fock, MP2 and CCSD(T) (2 atoms): 8,872 s on 32 vCPUs (Intel Xeon).", "a search of the pair's configurations, in all-electron Hartree–Fock in PySCF (2 atoms): 3,722 s on 32 vCPUs (AMD EPYC).", "all-electron runs of a free atom in PySCF, from each high-spin filling of its s and d orbitals: r²SCAN, LDA, PBE0, ωB97M-V, Hartree–Fock, MP2 and CCSD(T) (1 atoms): 100 s on 16 vCPUs (AMD EPYC).", "all-electron r²SCAN single points without spin in PySCF, of the pair and its atoms (2 atoms): 505 s on 16 vCPUs (AMD EPYC)."]}